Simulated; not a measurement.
{"formula": "Na2Ta4O11", "space_group": "R-3c", "property": "point defect", "of": {"defect": "Na on Ta's site", "site": ["Ta", "6b", 0, 0, 0]}, "method": {"name": "HSE06 supercell at one k-point, with the atoms held where r²SCAN left them after a search in PBEsol, and corrected for its size", "program": "VASP 6.6.1, with our DFT code for the band gap and the permittivities, and pydefect 0.10.1 for the correction"}, "notes": ["Each charge's spin was chosen at a k-point that splits degenerate levels, and in PBEsol unless another came close there, so a higher one may be the true one. This Na has no valence electron left to give once the defect's charge is −4, so at 0 the further holes are on the host's atoms. Only the nearest neighbours are listed, so longer bonds may be left out.", "In such a compound of Ta, HSE06's gap may be too wide as well as too narrow, and the levels' depths err with it.", "The remaining notes are on the crystal's structure and ground state.", "In a wide-gap oxide of Ti, V, Nb, Ta, Mo or W, the gap in r²SCAN is typically 0 to 15% below the measured edge of absorption, by our tests.", "With spin–orbit coupling a gap in r²SCAN is usually too narrow, so it needn't be nearer the real one than the gap without."], "caution": "Some of these results are doubtful; see the notes after them.", "structure": {"cell": {"a": 6.212, "c": 36.685}, "sites": [["Na", "12c", 0, 0, 0.1655], ["Ta", "6b", 0, 0, 0], ["Ta", "18e", 0.3633, 0, 0.25], ["O", "12c", 0, 0, 0.0939], ["O", "18e", 0.752, 0, 0.25], ["O", "36f", 0.0319, 0.2775, 0.5307]], "relaxed_in": "r²SCAN", "starting_structure": "a measured one from the Crystallography Open Database"}, "values": {"host_band_gap_eV": 5.01, "stable_charges": null, "transition_levels": [{"charges": "+2/+1", "above_valence_band_eV": null, "below_conduction_band_eV": null}, {"charges": "+1/0", "above_valence_band_eV": null, "below_conduction_band_eV": null}, {"charges": "0/-1", "above_valence_band_eV": 1.72, "below_conduction_band_eV": 3.3}, {"charges": "-1/-4", "above_valence_band_eV": 1.83, "below_conduction_band_eV": 3.18}]}, "ground_state": {"method": "r²SCAN", "program": "our DFT code", "energy_above_hull_meV_per_atom": 0, "magnetic_order": "none"}, "notes_on_the_results": {"notes": ["Charges from +2 to −4 were calculated, in a supercell of 102 atoms whose images lie 10.8 Å apart. There, at one mean-value k-point, away from Γ, VASP relaxed 26 defect structures with PBEsol, and then, with r²SCAN, the best at each charge that the defect held. A relaxation stops, often at its first step in the second functional, once it is predicted to gain under 4 meV more in the first or 8 meV in the second, and that gain is counted. One that runs out of steps may have up to 50 meV left. The size correction (after Kumagai and Oba) uses a static permittivity of 43 to 75 by axis. Of two sites it is on the one that is lowest at a charge of −4, by 0.43 eV in PBEsol. Its other charges were started only there, and on another site its levels may differ.", "VASP then ran HSE06 on seven of the defect's structures and on the perfect cell, with the atoms held. Those are the states that were stable in r²SCAN or might become so, and the hybrid hasn't tested any other charge. The valence-band top is the perfect cell's highest level, moved by r²SCAN's step from its k-point to the true top, and the gap of 5.0 eV is HSE06's by our DFT code. These values leave out spin–orbit coupling, which narrows the ground state's gap by 0.13 eV.", "The study in r²SCAN has these doubts. At a charge of +1, but for the move of the valence-band top to HSE06's, holes are bound hardly more deeply than in the perfect crystal, if at all, and may lie on the host. So that charge isn't counted. Whether a charge more positive than 0 is stable isn't known, since that turns on an energy that this method can't give. The hybrid ran only on its structures, so a level beside a charge of +1 isn't settled here either.", "As the Fermi level rises through the gap, the defect's charge seems to go from +2 to +1, then 0, then −1, then −4. (+2/+1) isn't settled, and came out 1.18 eV above the valence-band top and 3.84 eV below the conduction-band bottom. (+1/0) isn't settled, and came out 1.51 eV above the valence-band top and 3.51 eV below the conduction-band bottom. (0/−1) lies 1.72 eV above the valence-band top and 3.30 eV below the conduction-band bottom. (−1/−4) lies 1.83 eV above the valence-band top and 3.18 eV below the conduction-band bottom. It takes more than one electron at once (negative U), and there the charge −2 lies 1.11 eV higher and −3 lies 0.49 eV higher.", "Counting from the valence-band top, the study from r²SCAN's energies, in the same gap, has (+2/+1) at 1.13 eV; (+1/0) at 1.56 eV; (0/−1) at 1.65 eV; (−1/−4) at 1.71 eV. Not all of that study's levels are settled.", "At a charge of −4, it has 6 O at 2.28 Å, where Ta had 6 O at 1.98 Å. At a charge of −1, with one unpaired electron and 95% of the atoms' spin on two O, it has 6 O at 2.20 to 2.39 Å, where Ta had 6 O at 1.98 Å, and lies 0.3 Å off the site, and one O atom has moved 1.6 Å off its site, and two O have formed a bond of 1.35 Å. At a charge of 0, it has 6 O at 2.17 to 2.40 Å, where Ta had 6 O at 1.98 Å, and lies 0.4 Å off the site, and one O atom has moved 1.7 Å off its site, and two O have formed a bond of 1.46 Å. At a charge of +1, with one unpaired electron and 92% of the atoms' spin on three O, it has 6 O at 2.15 to 2.47 Å, where Ta had 6 O at 1.98 Å, and lies 0.5 Å off the site, and one O atom has moved 1.5 Å off its site, and two O have formed a bond of 1.36 Å. At a charge of +2, with two unpaired electrons and 75% of the atoms' spin on three O, it has 6 O at 2.14 to 2.47 Å, where Ta had 6 O at 1.98 Å, and lies 0.6 Å off the site, and one O atom has moved 1.5 Å off its site, and two O have formed a bond of 1.35 Å.", "At a charge of +1, HSE06 leaves a force of 1.6 eV/Å, net of any in the perfect cell, on an atom, so that state might gain up to some tenths of an eV by relaxing.", "The remaining notes are on the crystal's structure and ground state.", "The ground state's band edges weren't searched for again with spin–orbit coupling, so its gap with that may be too wide."], "on_the_method": {"known_error": "This sort of defect wasn't checked systematically, but donors' levels deeper than 0.1 eV were 0.3 eV from measured ones on average, and anion vacancies' 0.5 eV."}}, "run_times": {"this_property": ["Our DFT code, r²SCAN single point (34 atoms, 32 k-points): 26 s on 4 vCPUs (Intel Xeon).", "Our DFT code, HSE06 single point (34 atoms, 16 k-points): 34 s on 16 vCPUs (AMD EPYC).", "Our DFT code, r²SCAN single point with band energies (34 atoms, 50 k-points, bands at 4 k-points): 13 s on 4 vCPUs (AMD EPYC).", "Our DFT code, r²SCAN DFPT Γ-point phonons, permittivity and Born charges with their ground state (34 atoms, 32 k-points, further k-points of its own for the field's response): 93 s on 16 vCPUs (AMD EPYC).", "pydefect, finite-size charge corrections, 36 runs: 2 to 3 s each on 4 vCPUs, summing to 81 s.", "Its runs, timed or not, include those on the perfect crystal, and the semilocal search for the defect's structures."]}}